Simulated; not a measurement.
{"formula": "Ba5SnTe6", "space_group": "C2/m", "property": "self-trapping of a carrier as a small polaron", "of": {"carrier": "electron"}, "method": {"name": "r²SCAN+rVV10 supercell at one k-point, searched from several distortions in PBEsol, with the carrier's self-interaction avoided by taking its energy from an orbital of the distorted, neutral cell and its forces from a run with a twentieth of it", "program": "VASP 6.6.1, with our DFT code for the permittivities", "known_error": "In 34 cases in oxides and halides, of which only three were free holes, it agreed with measurement on whether a carrier traps itself."}, "notes": ["A starting distortion around a single atom was calculated for Ba, and for no other element.", "Only a few of the crystal's bonds and sites were distorted, so a trap elsewhere isn't ruled out.", "The values leave out spin–orbit coupling.", "The remaining notes are on the crystal's structure and ground state.", "The gap in r²SCAN+rVV10 is typically 20 to 30% too narrow, by our tests.", "With spin–orbit coupling a gap in r²SCAN+rVV10 is usually too narrow, so it needn't be nearer the real one than the gap without."], "structure": {"cell": {"a": 8.472, "b": 14.67, "c": 8.472, "beta": 109.51}, "sites": [["Ba", "2a", 0, 0, 0], ["Ba", "4g", 0, 0.3315, 0], ["Ba", "4h", 0, 0.1661, 0.5], ["Sn", "2d", 0, 0.5, 0.5], ["Te", "4i", 0.2618, 0, 0.7429], ["Te", "8j", 0.2403, 0.34, 0.7414]], "relaxed_in": "r²SCAN+rVV10", "starting_structure": "a calculated one from the Alexandria database"}, "values": {"trapping_energy_eV": 0.0}, "ground_state": {"method": "r²SCAN+rVV10", "program": "our DFT code", "energy_above_hull_meV_per_atom": 37, "magnetic_order": "none"}, "notes_on_the_results": {"notes": ["The supercell has 48 atoms, and its images lie 12.9 Å apart. In that cell, at one mean-value k-point, away from Γ, VASP relaxed three starting distortions with PBEsol, in which none bound the electron, and then the likeliest of them with r²SCAN+rVV10. In r²SCAN+rVV10, at that k-point, the undistorted cell's lowest empty orbital is 80% on Ba and 18% on Te, counting only what lies within spheres about the atoms, which would miss much of it if it is s-like.", "No self-trapped electron was found. From the likeliest starting structure it spread too far to count as localised in both functionals, even when the forces that it exerts on the atoms were artificially increased. So the trapping energy is given as 0. A large polaron, wider than the cell, isn't ruled out."]}, "run_times": {"this_property": ["Our DFT code, r²SCAN single point, 2 runs (12 atoms): 12 s (3×3×3 k-mesh) and 26 s (84 k-points) on 4 vCPUs (AMD EPYC).", "Our DFT code, r²SCAN single point with band energies, 2 runs (12 atoms, 3×3×3 k-mesh): 12 s (bands at 37 k-points) and 16 s (bands at 52 k-points) on 16 vCPUs (AMD EPYC).", "Our DFT code, r²SCAN single point with band energies (12 atoms, 3×3×3 k-mesh, bands at 10 k-points): 16 s on 4 vCPUs (AMD EPYC).", "Our DFT code, r²SCAN DFPT Γ-point phonons, permittivity and Born charges with their ground state (12 atoms, 32 k-points, further k-points of its own for the field's response): 67 s on 16 vCPUs (AMD EPYC).", "Our DFT code, r²SCAN DFPT Γ-point phonons with their ground state (12 atoms, 5×5×5 k-mesh): 1.8 min on 16 vCPUs (AMD EPYC)."]}}